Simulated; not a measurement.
{"formula": "CaMg7", "space_group": "P-6m2", "property": "plasma frequency and Fermi velocity", "method": {"name": "r²SCAN", "program": "The DFT code and BoltzTraP2 26.3.1", "known_error": "In our tests on 28 metals, its plasma frequencies missed the measured ones by 13% in the median and were mostly too high, most of all in the magnets Fe and FeSn, at 1.7 and 2.6 times the measured."}, "notes": ["BoltzTraP2 interpolated the bands from 572 irreducible k-points. The sums over the Fermi surface are at 300 K, without spin–orbit coupling. The plasma frequency is Drude's, unscreened. All electrons are taken to have one mean free path λ, which isn't calculated. Correlations that make electrons heavier are left out."], "structure": {"cell": {"a": 6.636, "c": 5.211}, "sites": [["Ca", "1a", 0, 0, 0], ["Mg", "1d", "1/3", "2/3", 0.5], ["Mg", "3j", 0.5037, 0.4963, 0], ["Mg", "3k", 0.8278, 0.1722, 0.5]], "relaxed_in": "r²SCAN", "starting_structure": "a calculated one from the Alexandria database"}, "values": {"plasma_frequency_eV": 4.97, "rms_fermi_velocity_1e5_m_per_s": 7.12, "resistivity_times_mean_free_path_1e-16_ohm_m2": 14.9, "lowest_plasma_frequency_eV": 4.3, "highest_plasma_frequency_eV": 5.27, "resistivity_times_mean_free_path_along_best_axis_1e-16_ohm_m2": 13.6, "resistivity_times_mean_free_path_along_worst_axis_1e-16_ohm_m2": 18.5}, "ground_state": {"method": "r²SCAN", "program": "dft", "energy_above_hull_meV_per_atom": 66, "magnetic_order": "none"}, "notes_on_the_results": {"notes": ["The plasma frequency is 5.27 eV in the ab plane and 4.30 along c, with a root mean square of 4.97. On their own k-mesh, these sums have 0.46 states per eV and atom at the Fermi level.", "The resistivity times λ is 13.6 × 10⁻¹⁶ Ω m² in the ab plane and 18.5 along c, with a harmonic mean of 14.9."]}, "run_times": {"this_property": ["r²SCAN single point with band energies, 2 runs (8 atoms, 288 k-points): 14 s (bands at 98 k-points) and 18 s (bands at 40 k-points) on 4 vCPUs (AMD EPYC).", "r²SCAN single point with band energies, 5 runs (8 atoms, 288 k-points): from 11 s (bands at 240 k-points) to 15 s (bands at 320 k-points) on 16 vCPUs (AMD EPYC), summing to 64 s.", "BoltzTraP2, band interpolation and Boltzmann transport, 4 runs (8 atoms, 8 bands): from 9 s (40 irreducible k-points) to 15 s (572 irreducible k-points) on 4 vCPUs (AMD EPYC), summing to 46 s.", "Together these used 22 vCPU-minutes."]}}